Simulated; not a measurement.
{"fragment": "NH2", "formula": "H2N", "face": "hexagonal MoSi₂(10-11)", "about": "Part of a network of reactions for the thermal atomic layer deposition of MoSi2 on itself. The slab was cut from the crystal at rev-vdW-DF2's lattice (a = 4.612, c = 6.600 Å), and is 6.8 Å thick, with its lowest 45% of atoms held and Si outermost. In rev-vdW-DF2 it had the lowest surface energy, by only 0.7%, of 24 endings of 6 low-index faces that aren't polar, each in its smallest cell, at chemical potentials midway between those of the film's equilibria with its two neighbouring solids. In rev-vdW-DF2's tests of this slab with Cl, CO and an adatom, a finer k-mesh than the energies' moved an energy of adsorption by up to 0.02 eV (1.5%), a wider cell (where the site was the same) by 0.02 eV (1.3%), and more held layers by 0.03 eV (2.0%), where the percentages are of those energies' mean size. The solid MoSi2 of a cycle's reactions is the usual form, against which this one's static energy is +0.028 eV an atom in rev-vdW-DF2. The film is taken to be this form of the crystal, though it may grow in another, or be amorphous.", "method": "Plane-wave PAW DFT. rev-vdW-DF2 made the structures and vibrations, from starts that learned potentials proposed, and r²SCAN+rVV10, optB88-vdW and RPBE are single points on those structures. optB88-vdW is close kin to rev-vdW-DF2, so their agreement shows little, and RPBE has no dispersion, so it binds large fragments too weakly. A star marks what is adsorbed. Each fragment is alone in its cell on a clean face, where a film that grows is crowded and rough. Energies are electronic, with no zero-point energy unless they say so. The slab is Mo18Si42, with its lowest 27 atoms held, in a cell of 1.07 nm² by 22.5 Å, with a dipole correction. Its k-mesh is 2×2 shifted for structures and 3×3 for energies, which are extrapolated from a Gaussian smearing of 0.2 eV. Each energy had a search for lower electronic states. rev-vdW-DF2's also tested for a magnet, and the other methods have spin only where it found one. Free molecules and solids were relaxed in rev-vdW-DF2 too, in cells and meshes of their own, and each method has one cutoff for them and the slab. Atoms count as bonded within 1.22 times the sum of their covalent radii plus 0.1 Å, and hollows of different stacking aren't told apart. Wavenumbers are with the slab held still, so by the reduced mass the stretch of a bond to one of its atoms is too low, by up to about half where that atom is much the lighter.", "search": "The learned potential PET-MAD relaxed 32 starts, which were made by docking it at random sites. It then tried 16 changes to the lowest. Another learned potential relaxed 96 more starts. DFT relaxed 2 of the proposed structures.", "known_errors": ["Against 9 binding energies of H, O and small molecules on Ru, Rh and Ir, derived from measurements, the mean absolute error was 0.33 eV (29% of the mean size) in rev-vdW-DF2, 0.49 (43%) in r²SCAN+rVV10, 0.33 (29%) in optB88-vdW and 0.29 (25%) in RPBE. In rev-vdW-DF2, all of them were too strong. RPBE's error is mostly that of NH₃ and two alkanes, which it binds too weakly or not at all. In rev-vdW-DF2, 7 differences between them of over 0.2 eV (0.61 on average) were 25% off, and 100% had the right sign. So rev-vdW-DF2 missed our pass mark (0.2 eV and 25%, with differences under 50% off and 85% right in sign). Trends between faces are barely tested. No measured case had a halogen, a precursor or a large ligand, or was on Mo or a compound.", "A random 75 early fragments were searched again, about three times as hard and from another seed. In rev-vdW-DF2 that found a state over 0.1 eV lower (3% of a mean formation energy) in 6 of them, by at most 0.8 eV. The larger ones among them had had about 50 to 65 starts on PET-MAD, where later ones have 112."], "formation_energy_eV": {"reaction": "NH3(g) → NH2* + 0.5 H2(g)", "rev-vdW-DF2": -1.24, "r²SCAN+rVV10": -1.4, "optB88-vdW": -1.27, "RPBE": -0.72, "range": "0.68 eV, 59% of their mean size (0.16 eV without RPBE)", "signs": "agree"}, "in_rev-vdW-DF2": {"bonded": "N to 1 Mo and 1 Si", "bonds_to_the_slab_Å": {"N1–Si(s)": [1.84], "N1–Mo(s)": [2.31]}, "own_bonds_Å": {"N1–H2": 1.02, "N1–H3": 1.03}, "bader_charge_e": -0.68, "bader_charges_e": {"N1": -1.44, "H2": 0.38, "H3": 0.38}, "work_function_eV": {"clean": 5.07, "with_it": 4.57}, "d_band_centre_of_the_bonded_atoms_when_clean_eV": -0.1, "largest_move_of_a_slab_atom_Å": 0.53, "wavenumbers_cm-1": "214 329 520 561 814 856 1496 3324 3429", "poses_and_their_eV_above_it_on_the_structures_mesh": [["N to 1 Mo and 1 Si", 0.0], ["N to 2 Si", 0.38]], "structure_Å": "N1 0.00 0.00 0.73; H2 -0.06 0.70 1.47; H3 0.60 -0.77 1.05; Mo(s) 0.93 0.91 -1.18; Si(s) -1.63 -0.57 0.10"}, "run_times": ["a search for a fragment's poses with the learned potential PET-MAD (63 atoms): 101 s on 16 vCPUs (AMD EPYC).", "relaxations with a learned potential, and not DFT (63 atoms): 13 s on one shared H100.", "rev-vdW-DF2 relaxation of a slab, 3 runs (60 to 63 atoms): 35 to 73 s each on 16 vCPUs (AMD EPYC, Intel Xeon).", "rev-vdW-DF2 single point on a slab, with a search for lower electronic states, 3 runs (60 to 63 atoms): 17 to 262 s each on 16 vCPUs (AMD EPYC, Intel Xeon).", "r²SCAN+rVV10 single point on a slab, with a search for lower electronic states, 2 runs (60 to 63 atoms): 61 to 98 s each on 16 vCPUs (AMD EPYC, Intel Xeon).", "optB88-vdW single point on a slab, with a search for lower electronic states, 2 runs (60 to 63 atoms): 101 to 149 s each on 16 vCPUs (Intel Xeon).", "RPBE single point on a slab, with a search for lower electronic states, 2 runs (60 to 63 atoms): 27 to 34 s each on 16 vCPUs (AMD EPYC, Intel Xeon).", "rev-vdW-DF2 force constants of an adsorbate by finite differences in the DFT code (63 atoms): 125 s on 16 vCPUs (AMD EPYC)."]}